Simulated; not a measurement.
{"formula": "UHSI", "space_group": "R3m", "property": "magnetic ground state among collinear orders", "method": {"name": "r²SCAN+rVV10", "program": "dft", "known_error": "On compounds of Ce, Yb and the actinides in our tests, it told rightly whether a magnet has a net moment or is an antiferromagnet in 29 of 41, and gave moments to 30 of 43 that have no magnetic order. Its competing phases and elements may have used any of our builds. Put on one zero, their energies agreed within 0.13 meV per atom in nine of ten, but about one magnetic run in fifty ended in another state."}, "notes": ["The moments are spins alone, and a site's is that within a sphere whose radius is about 0.4 of its atom's shortest bond.", "The values with spin–orbit coupling rest on a further run, with no atom moved and the spins started along c. All the others leave it out. A small change in an actinide's spin doesn't show that the coupling matters little.", "A partly filled 5f shell has several states in r²SCAN, and a calculation can end in one that is up to 0.1 eV per atom above the lowest, with another gap and another ranking of the magnetic orders.", "The moments on uranium are the spins alone, without the orbital moment, which opposes the spin and is usually as large or larger. The real moments on uranium, and their order, may be quite different, or they may vanish.", "r²SCAN puts the filled 5f levels of uranium too high and the empty ones too low, so the real gap may be much wider than r²SCAN's.", "The ground state's two gaps alone don't show whether spin–orbit coupling has inverted the bands.", "With spin–orbit coupling a gap in r²SCAN+rVV10 is usually too narrow, unless the bands are inverted, so it needn't be nearer the real one than the gap without."], "caution": "Some of these results are doubtful; see the notes after them.", "structure": {"cell": {"a": 3.914, "c": 20.967}, "sites": [["U", "3a", 0, 0, 0], ["H", "3a", 0, 0, 0.3422], ["S", "3a", 0, 0, 0.5947], ["I", "3a", 0, 0, 0.7741]], "relaxed_in": "r²SCAN+rVV10", "starting_structure": "a calculated one from the Alexandria database"}, "values": {"magnetic_order": "ferromagnetic", "kind_of_order_is_decided_in_this_method": true, "net_moment_μB_per_formula_unit": 2.0, "magnetisation_T": 0.25, "site_moments_μB": {"U": 1.67, "S": -0.06, "I": -0.04}, "with_spin_orbit": {"sizes_of_spin_moments_μB": {"U": 1.56}, "net_spin_moment_μB_per_formula_unit": 1.9}, "without_it_on_the_same_k_points": {"sizes_of_spin_moments_μB": {"U": 1.67}, "net_spin_moment_μB_per_formula_unit": 2.0}, "list_of_orders_from_another_structure_or_filling": [{"order": "parallel spins", "energy_meV_per_magnetic_atom": 0}, {"order": "spins opposed in none of the U–U pairs at 3.89 Å, none at 6.73 Å and all at 7.31 Å", "energy_meV_per_magnetic_atom": 1.9}, {"order": "spins opposed in 2/3 of the U–U pairs at 3.89 Å, 1/3 at 6.73 Å and 1/3 at 7.31 Å", "energy_meV_per_magnetic_atom": 7.5}, {"order": "spins opposed in 2/3 of the U–U pairs at 3.89 Å, 2/3 at 6.73 Å and 1/3 at 7.31 Å", "energy_meV_per_magnetic_atom": 99}]}, "ground_state": {"method": "r²SCAN+rVV10", "program": "dft", "energy_above_hull_meV_per_atom": 76}, "notes_on_the_results": {"notes": ["By their coarse meshes of k-points, the list's energies can be several meV off.", "The runs in the list of orders had another structure, spin state or filling of the orbitals than the ground state, so their energies don't measure the coupling of its spins.", "This is the lowest state found from six collinear starts. The list's distances and energies, per U, are from rougher runs with fewer k-points, on the structure to which parallel spins first relaxed. With the two compared states relaxed and with the full k-points, the best other state of short period lies 25 meV per U higher. An order that turns over less often, as with two layers up and two down, or unevenly, as with one spin in four, lies closer to parallel spins, at +14.4 meV per U with the full k-points, but isn't counted as the best other state. The list leaves out further states, from +100 up.", "Parallel spins gain 23 meV per U by a distortion that changes the crystal's symmetry, to which an opposed order led. Much of that gain may come from another filling of the f orbitals, and not from the atoms' moves.", "A distortion to a lower symmetry strains the crystal by up to 0.4% and shifts atoms by up to 0.02 Å, which is averaged out in the structure that is given.", "Another order, which lay 1.9 meV per U above parallel spins in the rougher runs, has no final run on this state's structure. So their lead may be smaller."]}}